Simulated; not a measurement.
{"formula": "SnP2S6", "space_group": "R3", "property": "relaxed structure and ground state", "method": {"name": "LDA", "program": "dft", "in_general": "The crystal is relaxed with density functional theory in a plane-wave PAW code, using LDA, the local density approximation, with spin. DFT starts from a learned potential's guess (PET-MAD or PET-OMat) where that lies near the starting structure, and from the starting structure too where the guess goes far. A few collinear magnetic orders are tried wherever a moment survives, and the relaxation keeps the starting symmetry unless such an order lowers it. All this is at 0 K, for perfectly ordered crystals, without zero-point energy, spin–orbit coupling, a Hubbard U or long-range dispersion forces.", "caveats": ["Its PAW files were made for PBE, and in tests two programs' LDA formation energies typically differed by 0.01 eV per atom, and by 0.02 in oxides."]}, "structure": {"cell": {"a": 5.92, "c": 18.806}, "sites": [["Sn", "3a", 0, 0, 0], ["P", "3a", 0, 0, 0.2732], ["P", "3a", 0, 0, 0.3909], ["S", "9b", 0.0033, 0.3389, 0.0867], ["S", "9b", 0.005, 0.6701, 0.9117]], "relaxed_in": "LDA", "starting_structure": "a calculated one from the Materials Project", "before_relaxation": {"space_group": "R3", "cell": {"a": 6.059, "c": 20.255}, "sites": [["Sn", "3a", 0, 0, 0], ["P", "3a", 0, 0, 0.2782], ["P", "3a", 0, 0, 0.3877], ["S", "9b", 0.0183, 0.3397, 0.0816], ["S", "9b", 0.0191, 0.6808, 0.9179]]}}, "values": {"volume_Å3_per_atom": 21.14, "density_g_per_cm3": 3.26, "formation_energy_eV_per_atom": -0.306, "band_gap_eV": 1.12, "least_direct_gap_eV": 1.29, "magnetic_order": "none"}, "notes_on_the_results": {"notes": ["Relaxed SnP₂S₆: space group R3, 9 atoms in the primitive cell, 21.14 Å³ per atom, 3.26 g/cm³", "Neighbours: Sn has 6 S at 2.58 Å [SnS₆ octahedron, angles 83 to 97°]. P1 has 3 S at 2.02 Å and 1 P at 2.21 Å. P2 has 3 S at 2.02 Å and 1 P at 2.21 Å. S1 has 1 P at 2.02 Å and 1 Sn at 2.58 Å (P–S–Sn 102°). S2 has 1 P at 2.02 Å and 1 Sn at 2.58 Å (P–S–Sn 102°).", "The strongest bonds, judged by their lengths, form layers, and the shortest contact between those is S–S at 3.57 Å.", "Formation energy: −0.306 eV per atom, from white Sn (space group I4_1/amd; LDA puts this form 18 meV per atom lower than grey Sn), black P (space group Cmce; measured enthalpies usually start from red P or else from white P, which lies higher) and orthorhombic S₈ (space group Fddd).", "Magnetism: no moments survive from a start with parallel spins.", "Band gap (LDA): 1.12 eV, indirect, from a point near k = (0.66, −0.33, 0.33) to Γ. The least direct gap is 1.29 eV, at a point near k = (0.66, −0.33, 0.33). Here k is in the reciprocal axes of the conventional cell."]}, "run_times": {"this_calculation": ["LDA single point (9 atoms, 4×4×4 k-mesh, spin-polarised): 5 s on 4 vCPUs (AMD EPYC).", "LDA relaxation, 2 runs (9 atoms): 6 s (200 k-points, 2 steps) and 8 s (4×4×4 k-mesh, 8 steps) on 4 vCPUs (AMD EPYC).", "LDA single point with band energies, 5 runs (9 atoms, 4×4×4 k-mesh): from 4 s (bands at 33 k-points) to 6 s (bands at 69 k-points) on 4 vCPUs (AMD EPYC), summing to 22 s.", "Together these used 2.7 vCPU-minutes."]}}